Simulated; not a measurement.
{"formula": "Hf4MoPd", "space_group": "P4/mmm", "property": "plasma frequency and Fermi velocity", "method": {"name": "r²SCAN", "program": "The DFT code and BoltzTraP2 26.3.1", "known_error": "In our tests on 28 metals, its plasma frequencies missed the measured ones by 13% in the median and were mostly too high, most of all in the magnets Fe and FeSn, at 1.7 and 2.6 times the measured."}, "notes": ["BoltzTraP2 interpolated the bands from 180 irreducible k-points. The sums over the Fermi surface are at 300 K, without spin–orbit coupling. The plasma frequency is Drude's, unscreened. All electrons are taken to have one mean free path λ, which isn't calculated. Correlations that make electrons heavier are left out."], "structure": {"cell": {"a": 3.346, "c": 10.313}, "sites": [["Hf", "2g", 0, 0, 0.3414], ["Hf", "2h", 0.5, 0.5, 0.1525], ["Mo", "1a", 0, 0, 0], ["Pd", "1d", 0.5, 0.5, 0.5]], "relaxed_in": "r²SCAN", "starting_structure": "a calculated one from the Alexandria database"}, "values": {"plasma_frequency_eV": 4.31, "rms_fermi_velocity_1e5_m_per_s": 3.45, "resistivity_times_mean_free_path_1e-16_ohm_m2": 9.9, "lowest_plasma_frequency_eV": 3.44, "highest_plasma_frequency_eV": 4.69, "resistivity_times_mean_free_path_along_best_axis_1e-16_ohm_m2": 8.23, "resistivity_times_mean_free_path_along_worst_axis_1e-16_ohm_m2": 16.7}, "ground_state": {"method": "r²SCAN", "program": "dft", "energy_above_hull_meV_per_atom": 90, "magnetic_order": "none"}, "notes_on_the_results": {"notes": ["The plasma frequency is 4.69 eV in the ab plane and 3.44 along c, with a root mean square of 4.31. On their own k-mesh, these sums have 1.15 states per eV and atom at the Fermi level.", "The resistivity times λ is 8.23 × 10⁻¹⁶ Ω m² in the ab plane and 16.7 along c, with a harmonic mean of 9.90."]}, "run_times": {"this_property": ["r²SCAN single point with band energies, 2 runs (6 atoms, 392 k-points): 35 s (bands at 72 k-points) and 51 s (bands at 180 k-points) on 4 vCPUs (Intel Xeon).", "r²SCAN single point with band energies (6 atoms, 392 k-points, bands at 320 k-points): 20 s on 16 vCPUs (Intel Xeon).", "BoltzTraP2, band interpolation and Boltzmann transport, 2 runs (6 atoms): 4 s (7 bands, 72 irreducible k-points) and 5 s (8 bands, 180 irreducible k-points) on 4 vCPUs (Intel Xeon).", "Together these used 12 vCPU-minutes."]}}